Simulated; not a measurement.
{"formula": "La3CuSnS7", "space_group": "P6_3", "property": "effective masses", "method": {"name": "r²SCAN without spin–orbit coupling or phonons, as the bare bands' conductivity masses, averaged over each edge's carriers at 300 K", "program": "The DFT code and BoltzTraP2 26.3.1", "known_error": "In our tests against HSE06 with spin–orbit coupling, r²SCAN's mean masses were 8% off for the electrons of 12 semiconductors and 13% off for the holes of nine, which were mostly too light."}, "notes": ["A carrier's mass is the harmonic mean over directions.", "The distance to the next band is the least at one k-point, among the states within 0.1 eV of the edge.", "Coordinates of k are in the reciprocal axes of the conventional cell.", "The remaining notes are on the crystal's structure and ground state.", "r²SCAN puts Cu's and Ag's filled d levels too high, so such a compound's gap is typically 0.6 to 1.1 eV too narrow, and can close."], "caution": "Some of these results are doubtful; see the notes after them.", "structure": {"cell": {"a": 10.334, "c": 6.137}, "sites": [["La", "6c", 0.1352, 0.3569, 0], ["Cu", "2a", 0, 0, 0.0492], ["Sn", "2b", "1/3", "2/3", 0.4246], ["S", "2b", "1/3", "2/3", 0.8091], ["S", "6c", 0.0917, 0.5743, 0.2602], ["S", "6c", 0.0962, 0.2489, 0.5345]], "relaxed_in": "r²SCAN", "starting_structure": "a calculated one from the Materials Project"}, "values": {"electron_mass_mₑ": 1.2, "electron_masses_by_direction_mₑ": {"in the ab plane": 2.3, "along c": 0.61}, "electron_density_of_states_mass_mₑ": 2.2, "effective_density_of_conduction_states_at_300_K_per_cm3": 8.1e+19, "conduction_bottom_at": "near k = (0, 0, 0.33)", "distance_to_the_next_conduction_band_eV": 0.17, "hole_mass_mₑ": 2.0, "hole_masses_by_direction_mₑ": {"in the ab plane": 1.5, "along c": 6.4}, "hole_density_of_states_mass_mₑ": 3.1, "effective_density_of_valence_states_at_300_K_per_cm3": 1.4e+20, "valence_top_at": "near k = (0, 0, 0.33)", "distance_to_the_next_valence_band_eV": 0.0}, "ground_state": {"method": "r²SCAN", "program": "dft", "energy_above_hull_meV_per_atom": 0, "magnetic_order": "none"}, "notes_on_the_results": {"notes": ["HSE06 puts the valence top near k = (0, 0, 0.19), so the holes' masses may differ from these."]}, "run_times": {"this_property": ["r²SCAN single point with band energies, 6 runs (24 atoms, 36 k-points): from 17 s (bands at 16 k-points) to 1.9 min (bands at 320 k-points) on 16 vCPUs (AMD EPYC), summing to 7.9 min.", "r²SCAN single point with band energies (24 atoms, 36 k-points, bands at 1 k-point): 24 s on 4 vCPUs (AMD EPYC).", "BoltzTraP2, band interpolation and Boltzmann transport (24 atoms, 9 bands, 498 irreducible k-points): 17 s on 4 vCPUs (AMD EPYC).", "Together these used 2.2 vCPU-hours."]}}